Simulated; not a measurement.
{"formula": "La6Pt4Sn", "space_group": "Cmcm", "property": "electric field gradients and quadrupole couplings", "method": {"name": "r²SCAN", "program": "dft", "known_error": "These runs use the DFT code's usual PAW data, as the ground state did."}, "notes": ["The gradients are for atoms at rest. Vzz is the tensor's principal value of largest size. A coupling is the size of eQVzz/h, for the isotope's tabulated quadrupole moment Q (Stone, IAEA, INDC(NDS)-0833, 2021). A site's number counts its element's sites in the structure's order.", "Spin–orbit coupling is left out, which can move the gradients at and beside Pt and Sn. In our tests it moved some heavy elements' by next to nothing, and Bi's in Bi₂Se₃ by over half.", "The gradients are those of the magnetic state, whose order, uneven filling of the orbitals or slight distortion can give a site a gradient or an asymmetry that the structure's symmetry forbids. Where it makes a site's atoms differ, the largest is given. An NQR line leaves out the hyperfine field of that order, which would split it.", "The remaining notes are on the crystal's structure and ground state.", "r²SCAN can give a metal moments that are too large, or that the real one lacks, and can choose the wrong order."], "caution": "Some of these results are doubtful; see the notes after them.", "values": {"sites": {"La1": {"Vzz_1e21_V_per_m2": 4.1, "asymmetry": 0.47, "isotope": "139La", "quadrupole_coupling_size_MHz": 20.4, "highest_NQR_line_MHz": 4.27}, "La2": {"Vzz_1e21_V_per_m2": 2.03, "asymmetry": 0.49, "isotope": "139La", "quadrupole_coupling_size_MHz": 10.1, "highest_NQR_line_MHz": 2.11}, "La3": {"Vzz_1e21_V_per_m2": 3.04, "asymmetry": 0.2, "isotope": "139La", "quadrupole_coupling_size_MHz": 15.1, "highest_NQR_line_MHz": 3.23}, "La4": {"Vzz_1e21_V_per_m2": 11.5, "asymmetry": 0.11, "isotope": "139La", "quadrupole_coupling_size_MHz": 57.4, "highest_NQR_line_MHz": 12.3}, "Pt1": {"Vzz_1e21_V_per_m2": 7.42, "asymmetry": 0.49, "Vzz_axis": "towards a neighbouring La"}, "Pt2": {"Vzz_1e21_V_per_m2": 8.69, "asymmetry": 0.38, "Vzz_axis": "towards a neighbouring La"}, "Sn": {"Vzz_1e21_V_per_m2": -8.5, "asymmetry": 0.25}}}, "structure": {"cell": {"a": 4.37, "b": 14.103, "c": 21.386}, "sites": [["La", "4a", 0, 0, 0], ["La", "4c", 0, 0.1721, 0.25], ["La", "8f", 0, 0.2679, 0.5853], ["La", "8f", 0, 0.4601, 0.1582], ["Pt", "8f", 0, 0.0967, 0.124], ["Pt", "8f", 0, 0.3623, 0.0411], ["Sn", "4c", 0, 0.8441, 0.25]], "relaxed_in": "r²SCAN", "starting_structure": "a calculated one from the Alexandria database"}, "ground_state": {"method": "r²SCAN", "program": "dft", "energy_above_hull_meV_per_atom": 44, "magnetic_order": "ferromagnetic", "kind_of_order_is_decided_in_this_method": false}, "notes_on_the_results": {"notes": ["By Löwdin's projections in the DFT code, Pt1's d orbitals hold 9.02 electrons, and dxy + dx²−y² − (dxz + dyz)/2 − dz² is +0.03, with z along the axis of Vzz; Pt2's d orbitals hold 9.03 electrons, and dxy + dx²−y² − (dxz + dyz)/2 − dz² is +0.04, with z along the axis of Vzz. These counts move charge from anions to cations, so they compare only between sites with like neighbours, and to about 0.03 electron. A positive imbalance makes Vzz more positive, but uneven p orbitals, which aren't counted, often outweigh it.", "The gradient at Pt1 and Pt2 is what is left of large parts that cancel.", "At La1, La2, La3, La4 and Sn, a coarser mesh of k-points may change the gradient by up to a quarter, or by 0.04 × 10²¹ V/m² where it is small.", "We haven't compared a gradient at Pt1 and Pt2 with measurement, so the known error doesn't cover it.", "The remaining notes are on the crystal's structure and ground state.", "The magnetic order is undecided, since a rougher run with opposed spins, which are slight within the atomic spheres, ended near or below parallel spins and wasn't followed up."]}, "run_times": {"this_property": ["r²SCAN single point with electric field gradients (22 atoms, 300 k-points, spin-polarised): 9.2 min on 16 vCPUs (Intel Xeon).", "r²SCAN single point with electric field gradients on a coarser k-mesh as a check (22 atoms, 160 k-points, spin-polarised): 3.3 min on 16 vCPUs (Intel Xeon).", "r²SCAN single point (22 atoms, 160 k-points, spin-polarised): 5.4 min on 16 vCPUs (Intel Xeon).", "Together these used 4.8 vCPU-hours."]}}